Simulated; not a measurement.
{"formula": "Sr5Cu2In", "space_group": "I4/mcm", "property": "optical response and colour of a metal", "method": {"name": "r²SCAN", "program": "dft", "known_error": "In our tests on 21 metals, its reflectance near 633 nm missed the measured one by 4 percentage points in the median, but by 19 to 28 in copper, TiN and AuAl₂, and in an earlier test by 38 in VN."}, "notes": ["The spectrum is that of independent particles, without local fields or spin–orbit coupling. The free electrons' damping isn't calculated, but taken as 0.1 eV. The transitions between bands are smeared by 0.1 eV, and their lifetimes, which would smooth peaks and dips, are left out.", "A reflectance is a flat surface's at normal incidence, and the colour is that of its mirror reflection in daylight. They and ε are means over polarisations. The film is free-standing and has that mean ε, and the sunlight is AM1.5G. The sphere is far smaller than the wavelength, and a value for a range is a mean over photon energy.", "r²SCAN puts the filled d bands of Cu too high, so any transitions from them begin too low, in a true metal by some tenths of an eV.", "The lowest plasmon is taken as the first energy at which ε₁ rises through zero with an ε₂ under 2, or under 5 if that zero is sharp. The strongest peak of energy loss can lie far higher. Over 8 eV ε₁ often grazes zero, so the plasmon can be many eV wide, and another zero could have counted. Its energy hasn't been tested against measurement."], "structure": {"cell": {"a": 8.426, "c": 15.752}, "sites": [["Sr", "4c", 0, 0, 0], ["Sr", "16l", 0.1734, 0.6734, 0.1401], ["Cu", "8h", 0.3974, 0.8974, 0], ["In", "4a", 0, 0, 0.25]], "relaxed_in": "r²SCAN", "starting_structure": "a calculated one from the Alexandria database"}, "values": {"unscreened_plasma_energy_of_free_electrons_eV": 2.09, "polarisation_of_plasmon_and_onset": "none, as they are those of the mean ε", "lowest_plasmon_eV": 9.35, "interband_onset_eV": null, "reflectance_percent": {"450 nm": 52, "550 nm": 62, "633 nm": 59, "650 nm": 60}, "permittivity_at_633_nm": {"ε1": -6.8, "ε2": 11}, "interband_ε2": {"0.5 eV": 57, "0.75 eV": 35, "1 eV": 30, "1.25 eV": 22, "1.5 eV": 16, "2 eV": 11, "3 eV": 3.6, "5 eV": 2.7}, "plasmonic_quality_−ε1/ε2_at_633_nm": 0.6, "colour_CIELAB": {"L*": 82, "a*": -4, "b*": 7, "C*": 8}, "sunlight_absorbed_by_an_opaque_piece_percent": 39, "daylight_through_a_10_nm_film_percent": 43, "width_of_hyperbolic_range_eV": 0.0, "absorption_of_a_small_sphere_in_water_um2_per_um3": {"400 to 700 nm": 43, "700 to 1350 nm": 7.2}, "mean_interband_ε2_from_800_to_2500_nm": 29}, "ground_state": {"method": "r²SCAN", "program": "dft", "energy_above_hull_meV_per_atom": 34, "magnetic_order": "none"}, "notes_on_the_results": {"notes": ["With the transitions between bands, the lowest plasmon lies at 9.35 eV, where the mean ε₁ rises through zero and ε₂, with the free electrons' part, is 0.64.", "The mean ε₂ of the transitions between bands is already over 1 at 0.3 eV, the lowest energy that is looked at, so no onset is given. A clear window, in which it stays under 1 just above the plasmon, is looked for only where the plasmon lies under 5 eV.", "At 633 nm, depending on the polarisation, it reflects 62% across c and 55% along c, a contrast of 7 points.", "Between 0.5 and 5 eV, a small sphere of it in water absorbs with its most prominent peak at 3.07 eV, where its cross-section for each volume is 87 μm² per μm³ and ε is −3.0 + 3.1i for the polarisation that absorbs most. The sphere's plasmon needs ε₁ near −3.5 and a small ε₂.", "From 5.29 eV to 5.38 eV, ε₁ is negative for one polarisation and positive for another, and that is the widest of several such stretches. But to count as hyperbolic it has to be larger in size than ε₂ in both, and no such range is 0.05 eV wide. Within that stretch it comes nearest at 5.32 eV, where ε is 0.04 + 2.4i across c and −0.87 + 2.4i along c."]}, "run_times": {"this_property": ["r²SCAN single point with independent-particle optics (16 atoms, 5×5×5 k-mesh, 300 bands, k·p interpolation between the k-points): 7.0 min on 4 vCPUs (Intel Xeon)."]}}